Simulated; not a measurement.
{"formula": "YbMnF5", "space_group": "C2/c", "property": "relaxed structure and formation energy", "method": {"name": "r²SCAN+U (U = 1.7 eV on Mn)", "program": "our DFT code", "known_error": "On oxides and halides with a U in our tests, it missed measured formation enthalpies by 0.03 eV per atom and volumes by 1% on average."}, "notes": ["A learned potential took the relaxation's first steps, and DFT finished it. No distortion of lower symmetry was looked for, except any that an order of spins or orbitals brings, so the crystal may be unstable against one.", "The values with spin–orbit coupling rest on a further run, with no atom moved and the spins started along c. All the others leave it out. In our tests on six compounds, our DFT code and VASP differed by 0.01 eV per atom on average in the coupling's effect on the formation energy.", "The hull is built from a list of measured and predicted phases of these elements, in the same method. Most of those were relaxed by a learned potential and then loosely by DFT, which in a few left the potential's cell as it was.", "The energies of the metals with a U, and of O₂, F₂ and Cl₂, each have a shift that is fitted to measured formation enthalpies.", "In our tests on fluorides of Cr and Co, the method favoured the metal's higher valence by about 0.2 eV per metal atom, which bears on the energy above the hull.", "A label such as F1 counts that element's sites, in the structure's order.", "The formation energy is relative to fcc Yb, Mn's fitted energy and F₂'s fitted energy.", "r²SCAN binds trivalent Yb too weakly, by about 0.6 eV for each Yb atom beyond its usual error, and divalent YbCl₂ by 0.4, in our tests against measurement. It also puts Yb's filled 4f levels too high, which narrows the gap of a compound of divalent Yb or closes it.", "Beside the open 4f shell of trivalent Ce, Eu or Yb, the gap in r²SCAN+U usually opens at the 4f levels, and was 4 to 8 times too narrow in our tests on five oxides.", "r²SCAN+U can choose the wrong magnetic order, or give one to a crystal that really has none."], "caution": "Some of these results are doubtful; see the notes after them.", "structure": {"cell": {"a": 8.987, "b": 6.778, "c": 7.527, "beta": 113.84}, "sites": [["Yb", "4e", 0, 0.4501, 0.25], ["Mn", "4a", 0, 0, 0], ["F", "4e", 0, 0.1198, 0.25], ["F", "8f", 0.0134, 0.3171, 0.964], ["F", "8f", 0.2434, 0.0342, 0.6282]], "relaxed_in": "r²SCAN+U (U = 1.7 eV on Mn)", "before_relaxation": {"source": "a guess, made by putting other elements into another crystal's structure, and relaxing or resizing it with learned potentials", "space_group": "C2/c", "cell": {"a": 9.027, "b": 6.619, "c": 7.544, "beta": 114.78}, "sites": [["Yb", "4e", 0, 0.4516, 0.25], ["Mn", "4a", 0, 0, 0], ["F", "4e", 0, 0.1123, 0.25], ["F", "8f", 0.0179, 0.3161, 0.97], ["F", "8f", 0.2414, 0.0318, 0.6278]]}}, "values": {"formation_energy_eV_per_atom": -3.59, "energy_above_hull_meV_per_atom": 41, "band_gap_eV": 0.16, "gap_is_direct": false, "least_direct_gap_eV": 0.19, "density_g_per_cm3": 5.12, "volume_Å3_per_atom": 14.98, "magnetic_order": "ferrimagnetic", "kind_of_order_is_decided_in_this_method": false, "net_moment_μB_per_formula_unit": 4.0, "formation_energy_with_spin_orbit_eV_per_atom": -3.603, "band_gap_with_spin_orbit_eV": 0.15, "dimensions_of_bonding": 3, "is_polar": false, "nearest_neighbours_Å": {"Mn–F": 2.02, "Yb–F": 2.11}, "neighbours": {"Yb": "7 F at 2.11 to 2.38 Å [distorted YbF₇ pentagonal bipyramid]", "Mn": "6 F (2 at 2.02, 2 at 2.05 and 2 at 2.18 Å) [MnF₆ octahedron, angles 75 to 105°]", "F1": "2 Mn at 2.05 Å and 1 Yb at 2.24 Å", "F2": "1 Mn at 2.18 Å and 2 Yb at 2.22 and 2.38 Å", "F3": "1 Mn at 2.02 Å and 1 Yb at 2.11 Å"}, "shortest_distances_of_other_pairs_Å": {"Yb–Mn": 3.58, "Mn–Mn": 3.76, "Yb–Yb": 3.82}, "lowest_mixture_of_other_formulas": [{"formula": "YbF3", "space_group": "Pnma", "share_of_atoms": 0.571, "formation_energy_eV_per_atom": -4.139, "structure_is_from": "the Materials Project"}, {"formula": "MnF2", "space_group": "P4_2/mnm", "share_of_atoms": 0.429, "formation_energy_eV_per_atom": -2.953, "structure_is_from": "the Materials Project"}], "energy_above_that_mixture_meV_per_atom": 41}, "notes_on_the_results": {"notes": ["Through its 7 F, Yb shares edges with 2 Yb and 2 Mn, and corners with 4 Mn. Through its 6 F, Mn shares edges with 2 Yb, and corners with 4 Yb and 2 Mn (Mn–F–Mn 133°).", "Learned potentials relaxed some other structures of this formula and put them higher, and DFT didn't calculate them, so one may still be lower. The nearest is in space group P2_1/c, and is estimated to lie about 10 meV per atom higher.", "The relaxed crystal is itself among the listed phases, one built by analogy with a form of CaMnF₅.", "The magnetic order is undecided, since the lowest states are too close to rank with confidence.", "The gap depends on the order: in r²SCAN+U and on the same k-points, another state, with opposed spins and no net moment, has a gap that is 0.06 eV wider.", "Occupations of the d shells' natural orbitals, out of 1 for each spin, with U = 1.7 eV on Mn: Mn, majority 1.00 × 3, 0.99, 0.90 and minority 0.09, 0.07, 0.03 × 2, 0.02.", "The electrons with a U may settle in several states, and this is the lowest that a search found in this cell.", "The band gap is indirect, from a point near k = (0.22, 0.05, 0) to the zone-boundary point k = (0.5, 0.5, 0). Both edges of the gap belong to the majority spin. The least direct gap within one spin lies at a point near k = (0.39, 0.02, 0). Here k is in the reciprocal axes of the conventional cell.", "Spin–orbit coupling changes the gap by at most a third, and on average narrows the direct gaps by under a third of the least one, so the bands are taken not to be inverted by it."]}, "run_times": {"relaxation_and_ground_state": ["The learned potential PET-OMat, first guess at the structure, which DFT may not use (14 atoms): 9 s on 4 vCPUs (Intel Xeon).", "Our DFT code, r²SCAN+U single point, 4 runs (14 atoms, spin-polarised): from 28 s (30 k-points, light settings) to 2.0 min (48 k-points) on 4 vCPUs, summing to 4.0 min.", "Our DFT code, r²SCAN+U single point, 14 runs (spin-polarised): from 18 s (14 atoms, 100 k-points, light settings) to 17 min (28 atoms, 64 k-points, light settings) on 16 vCPUs, summing to 51 min.", "Our DFT code, r²SCAN+U search for the lowest filling of the orbitals, 2 runs (14 atoms, 16 k-points, spin-polarised, light settings): 35 s to 3.5 min each on 4 vCPUs.", "Our DFT code, r²SCAN+U relaxation, 4 runs (spin-polarised): from 1.8 min (14 atoms, 100 k-points, 6 steps) to 5.9 min (14 atoms, 432 k-points, 6 steps) on 16 vCPUs (AMD EPYC), summing to 13 min.", "Our DFT code, r²SCAN+U single point, with its SCF unconverged (14 atoms, 100 k-points, spin-polarised, light settings): 2.6 min on 16 vCPUs (AMD EPYC).", "Our DFT code, r²SCAN+U single point with band energies, 3 runs (14 atoms, spin-polarised): from 30 s (60 k-points, bands at 20 k-points) to 67 s (192 k-points, bands at 185 k-points) on 16 vCPUs, summing to 2.4 min.", "Our DFT code, r²SCAN+U+SOC single point with band energies, 2 runs (14 atoms, 60 k-points): 2.5 min (bands at 20 k-points) and 8.8 min (with a search for the band edges over many further k-points) on 16 vCPUs (AMD EPYC).", "Together these used 22 vCPU-hours."]}}